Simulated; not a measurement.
{"formula": "W11MoO36", "space_group": "Pmmm", "property": "Bader charges", "method": {"name": "r²SCAN, with Bader's analysis of the density", "program": "our DFT code", "known_error": "In our tests on over 100 crystals, our DFT code's and VASP's mean charges of an element differed by 0.01 e in the median, and by about 0.3 e at most, in perchlorates, where our DFT code's match a calculation with all the electrons."}, "notes": ["Sites are numbered by element in the order of the structure's list, and are given only where an element's atoms differ by 0.05 e or more.", "A Bader charge is not an oxidation state: in a salt it's usually smaller, and in an alloy it also counts how the atoms share the space.", "Our own script averages the atoms' charges, and gives any maximum of the density on a bond between two like atoms of a non-metal or metalloid to those atoms.", "The values leave out spin–orbit coupling."], "values": {"mean_charges_e": {"W": 3.24, "Mo": 2.96, "O": -1.07}, "charges_of_unlike_sites_e": {"O1": -1.09, "O2": -1.0, "O3": -1.08, "O4": -1.07, "O5": -1.08, "O6": -1.08, "O7": -1.09, "O8": -1.03, "O9": -1.08, "O10": -1.08, "O11": -1.08, "O12": -1.09, "O13": -1.09}, "mean_basin_volumes_Å3": {"W": 8.6, "Mo": 8.5, "O": 14.5}}, "structure": {"cell": {"a": 3.796, "b": 7.382, "c": 25.565}, "sites": [["W", "1a", 0, 0, 0], ["W", "2r", 0, 0.5, 0.2501], ["W", "4u", 0, 0.2501, 0.3751], ["W", "4u", 0, 0.25, 0.125], ["Mo", "1c", 0, 0, 0.5], ["O", "1b", 0.5, 0, 0], ["O", "1d", 0.5, 0, 0.5], ["O", "2q", 0, 0, 0.1429], ["O", "2q", 0, 0, 0.3572], ["O", "2r", 0, 0.5, 0.1071], ["O", "2r", 0, 0.5, 0.3931], ["O", "2t", 0.5, 0.5, 0.2501], ["O", "4u", 0, 0.1779, 0.4464], ["O", "4u", 0, 0.1787, 0.0536], ["O", "4u", 0, 0.3214, 0.1965], ["O", "4u", 0, 0.3212, 0.3036], ["O", "4v", 0.5, 0.2501, 0.3752], ["O", "4v", 0.5, 0.25, 0.125]], "relaxed_in": "r²SCAN", "starting_structure": "a calculated one from the Materials Project"}, "ground_state": {"method": "r²SCAN", "program": "our DFT code", "energy_above_hull_meV_per_atom": 53, "magnetic_order": "none"}, "notes_on_the_results": {"notes": ["The basins leave out 13% of the cell, where the density is under 0.001 electrons per bohr³.", "The remaining notes are on the crystal's structure and ground state.", "At its size, the gap in r²SCAN is typically 20 to 40% too narrow, by our tests, and can be under half the real one."]}, "run_times": {"this_property": ["Our DFT code, r²SCAN single point with Bader charges (48 atoms, 56 k-points): 39 s on 16 vCPUs (AMD EPYC)."]}}